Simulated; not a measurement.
{"formula": "C8H18N4O5", "space_group": "C2", "property": "effective masses", "method": {"name": "r²SCAN+rVV10 without spin–orbit coupling or phonons, as the bare bands' conductivity masses, averaged over each edge's carriers at 300 K", "program": "The DFT code and BoltzTraP2 26.3.1"}, "notes": ["A carrier's mass is the harmonic mean over directions.", "The distance to the next band is the least at one k-point, among the states within 0.1 eV of the edge.", "Coordinates of k are in the reciprocal axes of the conventional cell.", "The remaining notes are on the crystal's structure and ground state.", "In a crystal of molecules, the gap in r²SCAN+rVV10 was typically 35 to 45% narrower than by G₀W₀ in our tests."], "caution": "Some of these results are doubtful; see the notes after them.", "values": {"electron_mass_mₑ": 1.9, "electron_masses_by_direction_mₑ": {"along b": 1.5, "at 10° from [10−1]": 1.9, "at 16° from [101]": 2.6}, "electron_density_of_states_mass_mₑ": 1.9, "effective_density_of_conduction_states_at_300_K_per_cm3": 6.5e+19, "conduction_bottom_at": "zone-boundary point k = (0, 0, 0.5)", "distance_to_the_next_conduction_band_eV": 0.12, "hole_mass_mₑ": 10, "hole_masses_by_direction_mₑ": {"along c": 5.3, "along b": 13, "along a": 50}, "hole_density_of_states_mass_mₑ": 12, "effective_density_of_valence_states_at_300_K_per_cm3": 1e+21, "valence_top_at": "zone-boundary point k = (0.5, 0.5, −0.5)", "distance_to_the_next_valence_band_eV": 0.02}, "structure": {"cell": {"a": 10.275, "b": 4.696, "c": 11.491, "beta": 90.78}, "sites": [["C", "4c", 0.0256, 0, 0.6626], ["C", "4c", 0.0328, 0.1444, 0.7804], ["C", "4c", 0.0995, 0.06, 0.1718], ["C", "4c", 0.1492, 0.8945, 0.6082], ["H", "4c", 0.0264, 0.1487, 0.3957], ["H", "4c", 0.0419, 0.3747, 0.7733], ["H", "4c", 0.0617, 0.4945, 0.0385], ["H", "4c", 0.1318, 0.105, 0.9433], ["H", "4c", 0.1267, 0.7897, 0.5256], ["H", "4c", 0.1447, 0.8231, 0.8622], ["H", "4c", 0.2, 0.7416, 0.6644], ["H", "4c", 0.2148, 0.0725, 0.5919], ["H", "4c", 0.2286, 0.1216, 0.8254], ["O", "2a", 0, 0.6238, 0], ["O", "4c", 0.0597, 0.7597, 0.3177], ["O", "4c", 0.1534, 0.1855, 0.0872], ["N", "4c", 0.1401, 0.04, 0.8567], ["N", "4c", 0.1498, 0.8463, 0.23]], "relaxed_in": "r²SCAN+rVV10", "starting_structure": "a measured one from the Crystallography Open Database"}, "ground_state": {"method": "r²SCAN+rVV10", "program": "dft", "energy_above_hull_meV_per_atom": 245, "magnetic_order": "none"}, "notes_on_the_results": {"on_the_method": {"known_error": "We have no test on crystals of molecules or on bands as narrow as its holes', whose masses depend strongly on the functional, and whose real carriers often hop as small polarons."}}, "run_times": {"this_property": ["r²SCAN+rVV10 single point with band energies, 5 runs (35 atoms, 30 k-points): from 11 s (bands at 53 k-points) to 45 s (bands at 320 k-points) on 16 vCPUs (AMD EPYC), summing to 2.2 min.", "BoltzTraP2, band interpolation and Boltzmann transport (35 atoms, 4 bands, 370 irreducible k-points): 4 s on 4 vCPUs (AMD EPYC).", "Together these used 35 vCPU-minutes."]}}